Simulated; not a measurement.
{"formula": "MgTe", "space_group": "F-43m", "property": "surface energy and band edges", "of": {"face": "(2 1 0)", "terminations": ["half a plane of Te, with Mg at 0.72 Å beneath it as cut", "half a plane of Te, with Mg at 0.72 Å beneath it as cut"]}, "method": {"name": "r²SCAN+rVV10 on a slab, with HSE06 for the band edges that are marked so", "program": "dft", "known_error": "In our tests on ten faces, ionisation energies were on average 0.4 eV off in HSE06 and 0.8 in r²SCAN, and up to 1.1 and 1.7 too low (MgO), and seven faces' affinities 0.3 and 0.4 eV off on average, and up to 0.9 and 1.2; the surface energy is untested."}, "notes": ["The band edges are the crystal's own, and leave out the face's states in the gap, which either side may hold.", "The cut leaves half of one plane on each side, and a face that ends in a whole plane can have very different values.", "The cut breaks 8.6 Mg–Te (2.79 Å) bonds per nm², for the two new faces together.", "The slab's two sides end in the same planes, but their atoms may lie differently, so its energy and stress are their means, and any pair of numbers has one for each.", "The slab is bare and stoichiometric. A learned potential (PET-OMat) chose its cut and starting positions, from which r²SCAN+rVV10 relaxed it, with its middle held. A reconstruction may have been missed.", "The remaining notes are on the crystal's structure and ground state.", "The gap in r²SCAN+rVV10 is typically 20 to 30% too narrow, by our tests.", "With spin–orbit coupling a gap in r²SCAN+rVV10 is usually too narrow, so it needn't be nearer the real one than the gap without."], "caution": "Some of these results are doubtful; see the notes after them.", "values": {"mean_surface_energy_J_per_m2": 0.66, "ionisation_energy_eV": [6.74, 6.26], "electron_affinity_eV": [3.64, 3.16], "ionisation_energy_hse06_eV": [6.97, 6.49], "electron_affinity_hse06_eV": [3.64, 3.16], "filled_surface_states_above_valence_top_eV": 1.42, "mean_tensile_surface_stress_averaged_over_directions_N_per_m": 0.5, "outer_atoms_move_out_from_slab_middle_A": [{"Te": 0.16}, {"Te": -0.01}]}, "structure": {"cell": {"a": 6.441}, "sites": [["Mg", "4a", 0, 0, 0], ["Te", "4c", 0.25, 0.25, 0.25]], "relaxed_in": "r²SCAN+rVV10", "starting_structure": "a calculated one from the Open Quantum Materials Database", "slab": {"atoms": 60, "thickness_A": 21.6, "surface_cell": {"a": 7.89, "b": 12.05, "gamma": 102.6}}}, "ground_state": {"method": "r²SCAN+rVV10", "program": "dft", "energy_above_hull_meV_per_atom": 0, "magnetic_order": "none"}, "notes_on_the_results": {"notes": ["Relaxing forms new Mg–Te bonds of 2.85 Å in place of severed ones.", "It moves Mg atoms by up to 2.8 Å, so the values are of a face that has rearranged, and may no longer end as it was cut.", "The values leave out spin–orbit coupling, which takes the crystal's gap from 3.10 to 2.84 eV, and can move both band edges.", "Another cut of this face gives 0.62 J/m², as the mean of its two sides.", "Another cut of this face gives 0.72 J/m²."]}, "run_times": {"this_property": ["The learned potential PET-OMat, first guess at the structure, which DFT may not use (2 atoms): 10 s on 4 vCPUs (AMD EPYC).", "The learned potential PET-OMat, screening and relaxations of candidate slabs, 4 runs (at most 128 atoms): from 26 s (1 face) to 65 s (7 faces) on 16 vCPUs (AMD EPYC), summing to 3.1 min.", "r²SCAN+rVV10 relaxation in a fixed cell, 10 runs (cell with vacuum): from 11 s (14 atoms, 12 k-points, 4 steps) to 2.0 min (44 atoms, 6 k-points, 10 steps) on 16 vCPUs (AMD EPYC), summing to 9.2 min.", "r²SCAN+rVV10 single point, 10 runs: from 6 s (4 atoms, 128 k-points) to 41 s (20 atoms, 16 k-points, cell with vacuum) on 4 vCPUs, summing to 3.0 min.", "r²SCAN+rVV10 single point, 18 runs: from 15 s (2 atoms, 3,168 k-points) to 3.3 min (60 atoms, 35 k-points, cell with vacuum) on 16 vCPUs (AMD EPYC), summing to 17 min.", "r²SCAN+rVV10 single point with band energies, 5 runs (cell with vacuum): from 28 s (20 atoms, 20 k-points, bands at 22 k-points) to 2.7 min (60 atoms, 8 k-points, bands at 14 k-points) on 16 vCPUs (AMD EPYC), summing to 8.0 min.", "r²SCAN+rVV10 single point with band energies, 2 runs (2 atoms, bands at 1 k-point): 4 s (4×4×4 k-mesh) and 4 s (5×5×5 k-mesh) on 4 vCPUs (AMD EPYC).", "HSE06 single point (2 atoms, 4×4×4 k-mesh): 4 s on 16 vCPUs (AMD EPYC).", "HSE06 single point, 4 runs (cell with vacuum): from 70 s (14 atoms, 6 k-points) to 8.4 min (44 atoms, 2 k-points) on 16 vCPUs (AMD EPYC), summing to 21 min.", "HSE06 single point (44 atoms, 2 k-points, cell with vacuum): 8.1 min on 32 vCPUs (AMD EPYC).", "Together these used 20 vCPU-hours.", "These runs were for 6 cuts of its faces together."]}}